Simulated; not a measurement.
{"formula": "KBiGeS4", "space_group": "P2_1/c", "property": "spin–orbit splittings at the band edges", "method": {"name": "r²SCAN with spin–orbit coupling", "program": "dft", "known_error": "In our tests on 11 semiconductors with no atom heavier than tellurium, r²SCAN's split-off energies were typically 5% under the measured ones (in Carrier and Wei, arXiv:cond-mat/0403409), while its gaps are usually too narrow, and its spin splittings have had only one test against measurement (Sakano et al., arXiv:1205.3005)."}, "notes": ["The bands, and so the gap, were made self-consistent with spin–orbit coupling, with no atom moved.", "The crystal has an inversion, which with time reversal keeps every level twofold, so no band's spins are split.", "Coordinates of k are in the reciprocal axes of the conventional cell.", "The remaining notes are on the crystal's structure and ground state.", "Without spin–orbit coupling, the gap in r²SCAN+rVV10 of a compound of Pb, Bi or Po can be far wider than the real one, as it is in PbTe and Bi₂Te₃.", "With spin–orbit coupling a gap in r²SCAN+rVV10 is usually too narrow, so it needn't be nearer the real one than the gap without."], "values": {"r²SCAN_gap_without_the_coupling_eV": 2.13, "r²SCAN_gap_with_the_coupling_eV": 1.75, "valence_top_at": "near k = (0.12, 0.19, −0.19)", "conduction_bottom_at": "zone-boundary point k = (0.5, 0, 0)", "valence_spin_splitting_meV": 0, "valence_spin_splitting_coefficient_α_eV_Å": 0, "conduction_spin_splitting_meV": 0, "conduction_spin_splitting_coefficient_α_eV_Å": 0}, "structure": {"cell": {"a": 6.587, "b": 6.751, "c": 17.085, "beta": 107.78}, "sites": [["K", "4e", 0.2266, 0.2486, 0.4655], ["Bi", "4e", 0.2627, 0.2012, 0.2184], ["Ge", "4e", 0.2906, 0.7335, 0.8448], ["S", "4e", 0.08, 0.7487, 0.4226], ["S", "4e", 0.0873, 0.6775, 0.7156], ["S", "4e", 0.4788, 0.5108, 0.1303], ["S", "4e", 0.5043, 0.0011, 0.1394]], "relaxed_in": "r²SCAN+rVV10", "starting_structure": "a measured one from the Crystallography Open Database"}, "ground_state": {"method": "r²SCAN+rVV10", "program": "dft", "energy_above_hull_meV_per_atom": 0, "magnetic_order": "none"}, "notes_on_the_results": {"notes": ["Without the coupling, neither edge is a threefold level that lies clear of the other bands, so no split-off energy is given."]}, "run_times": {"this_property": ["r²SCAN single point (28 atoms, 18 k-points): 26 s on 4 vCPUs (AMD EPYC).", "r²SCAN single point (28 atoms, 60 k-points): 17 s on 16 vCPUs (AMD EPYC).", "r²SCAN single point with band energies, 3 runs (28 atoms, 18 k-points): from 16 s (bands at 27 k-points) to 25 s (bands at 58 k-points) on 16 vCPUs (AMD EPYC), summing to 58 s.", "r²SCAN+SOC single point with band energies (28 atoms, 18 k-points, with a search for the band edges over many further k-points): 59 s on 16 vCPUs (AMD EPYC).", "Together these used 37 vCPU-minutes."]}}